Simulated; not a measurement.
{"formula": "SrGa4O7", "space_group": "Pmn2_1", "property": "orbital make-up of the electronic states", "method": {"name": "r²SCAN, with Löwdin's projections of the states", "program": "our DFT code", "known_error": "In our tests on 61 crystals, our DFT code and VASP agreed within 0.05 eV on a centre and 1 point on a share nine times in ten, but another choice of orbitals often changes a share by 10 to 60% of itself, and typically moves a centre by 0.1 eV, or by 0.3 for an early metal's d and 0.7 for a metal's p."}, "notes": ["Our DFT code projects the states on free atoms' orbitals, made orthogonal by Löwdin's method, and our own script averages over energy, so counts and shares are approximate.", "A shell's centre is the mean energy of the middle 80% of its filled states, over all its element's atoms, and its marks are the means around their 10% and 90% points. Its count includes its share of the bonds, so a formally empty shell has one too.", "What a shell has below the lowest energy that is counted, as in the 2s bands of N, O and F, is left out, so its count can be short.", "Energies are from the valence-band top, and states are counted down to −12 eV, or −17 for Ga 4s. A shell may have gaps between its marks, so its centre is a mean and needn't be a level. Weight in a distant band can pull a mark far out, and the centre too.", "The shares of the highest filled and the lowest empty state are means over any states that are degenerate with them. Those within 0.3 eV can differ, since a flatter band nearby can outweigh that state.", "The empty d shell of Sr is projected on for the shares, and not for the counts.", "The d shell of Sr is wide enough to take in part of the neighbours' states, so its weight in the filled states can be too high.", "The remaining notes are on the crystal's structure and ground state.", "The gap in r²SCAN is typically 20 to 30% too narrow, by our tests."], "caution": "Some of these results are doubtful; see the notes after them.", "structure": {"cell": {"a": 13.11, "b": 5.213, "c": 4.961}, "sites": [["Sr", "2a", 0, 0.1319, 0], ["Ga", "4b", 0.1172, 0.6696, 0.4585], ["Ga", "4b", 0.2486, 0.1816, 0.4442], ["O", "2a", 0, 0.8133, 0.3396], ["O", "4b", 0.1253, 0.7394, 0.8201], ["O", "4b", 0.1277, 0.3323, 0.3628], ["O", "4b", 0.2316, 0.8429, 0.317]], "relaxed_in": "r²SCAN", "starting_structure": "a calculated one from the Alexandria database"}, "values": {"filled_shells": {"Ga 4s": {"electrons_per_atom": 0.5, "centre_eV": -5.14, "lower_mark_eV": -7.0, "upper_mark_eV": -3.1}, "Ga 4p": {"electrons_per_atom": 0.8, "centre_eV": -3.01, "lower_mark_eV": -6.0, "upper_mark_eV": -1.3}, "O 2p": {"electrons_per_atom": 5.0, "centre_eV": -1.85, "lower_mark_eV": -4.8, "upper_mark_eV": -0.4}}, "shares_within_0.3_eV_of_the_valence_band_top_percent": {"O 2p": 96, "Ga 4p": 1, "Sr 4d": 1, "the rest": 3}, "shares_within_0.3_eV_of_the_conduction_band_bottom_percent": {"Ga 4s": 30, "O 2p": 11, "Ga 4p": 2, "the rest": 56}, "shares_of_the_highest_filled_state_percent": {"O 2p": 96, "the rest": 3}, "shares_of_the_lowest_empty_state_percent": {"Ga 4s": 31, "O 2p": 8, "Ga 4p": 1, "the rest": 61}}, "ground_state": {"method": "r²SCAN", "program": "our DFT code", "energy_above_hull_meV_per_atom": 67, "magnetic_order": "none"}, "notes_on_the_results": {"notes": ["The rest of the states lies in shells that aren't named, such as most elements' outer s, or in no orbital, as between the atoms. At the conduction-band bottom it is so large that the named shells are a poor description. Most metals' empty p shells aren't projected on, so their neighbours' counts and shares take in part of that weight.", "The remaining notes are on the crystal's structure and ground state.", "Another structure of this formula, a measured one (COD 2002229) in space group C2/c, lies 63 meV per atom below the crystal."]}, "run_times": {"this_property": ["Our DFT code, r²SCAN single point with density of states, 2 runs (24 atoms, 75 k-points, 605-point k-mesh for the density of states): 61 to 76 s each on 16 vCPUs (AMD EPYC).", "Of these, the runs added for the analysis of the shells (methods run: r²SCAN) used 16 vCPU-minutes.", "Of these, the runs added for the analysis of the band edges (methods run: r²SCAN) used 20 vCPU-minutes.", "A calculation may also rest on runs that weren't added for it."]}}